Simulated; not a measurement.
{"formula": "BiTe2Br4", "space_group": "P-1", "property": "orbital make-up of the electronic states", "method": {"name": "r²SCAN+rVV10, with Löwdin's projections of the states", "program": "our DFT code", "known_error": "In our tests on 61 crystals, our DFT code and VASP agreed within 0.05 eV on a centre and 1 point on a share nine times in ten, but another choice of orbitals often changes a share by 10 to 60% of itself, and typically moves a centre by 0.1 eV, or by 0.3 for an early metal's d and 0.7 for a metal's p."}, "notes": ["Our DFT code projects the states on free atoms' orbitals, made orthogonal by Löwdin's method, and our own script averages over energy, so counts and shares are approximate.", "A shell's centre is the mean energy of the middle 80% of its filled states, over all its element's atoms, and its marks are the means around their 10% and 90% points. Its count includes its share of the bonds, so a formally empty shell has one too.", "Energies are from the valence-band top, and states are counted down to −17 eV. A shell may have gaps between its marks, so its centre is a mean and needn't be a level. Weight in a distant band can pull a mark far out, and the centre too.", "The shares of the highest filled and the lowest empty state are means over any states that are degenerate with them. Those within 0.3 eV can differ, since a flatter band nearby can outweigh that state.", "The rest of the states lies in shells that aren't named, such as most elements' outer s, or in no orbital, as between the atoms.", "These states are calculated without spin–orbit coupling, which would split Bi 6p, Br 4p and Te 5p."], "caution": "The crystal's structure or ground state is in some doubt; see the notes after the results.", "structure": {"cell": {"a": 7.179, "b": 7.677, "c": 9.169, "alpha": 93.23, "beta": 102.15, "gamma": 93.12}, "sites": [["Bi", "2i", 0.2156, 0.4068, 0.3854], ["Te", "2i", 0.2676, 0.8679, 0.0112], ["Te", "2i", 0.3878, 0.0459, 0.7999], ["Br", "2i", 0.0556, 0.0654, 0.3215], ["Br", "2i", 0.1337, 0.4452, 0.7052], ["Br", "2i", 0.2966, 0.4149, 0.113], ["Br", "2i", 0.4288, 0.7533, 0.4629]], "relaxed_in": "r²SCAN+rVV10", "starting_structure": "a calculated one from the Materials Project"}, "values": {"filled_shells": {"Bi 6s": {"electrons_per_atom": 2.0, "centre_eV": -9.54, "lower_mark_eV": -13.1, "upper_mark_eV": -3.0}, "Bi 6p": {"electrons_per_atom": 2.0, "centre_eV": null, "lower_mark_eV": null, "upper_mark_eV": -2.2}, "Te 5s": {"electrons_per_atom": 1.9, "centre_eV": -10.59, "lower_mark_eV": -13.2, "upper_mark_eV": -6.1}, "Te 5p": {"electrons_per_atom": 3.7, "centre_eV": -2.33, "lower_mark_eV": null, "upper_mark_eV": -0.2}, "Br 4p": {"electrons_per_atom": 5.4, "centre_eV": -1.65, "lower_mark_eV": -3.5, "upper_mark_eV": -0.5}}, "shares_within_0.3_eV_of_the_valence_band_top_percent": {"Te 5p": 51, "Br 4p": 44, "Bi 6s": 3, "Bi 6p": 1, "the rest": 1}, "shares_within_0.3_eV_of_the_conduction_band_bottom_percent": {"Te 5p": 90, "Br 4p": 7, "Bi 6p": 2, "the rest": 1}, "shares_of_the_highest_filled_state_percent": {"Te 5p": 69, "Br 4p": 29, "Bi 6p": 1, "the rest": 1}, "shares_of_the_lowest_empty_state_percent": {"Te 5p": 92, "Br 4p": 5, "Bi 6p": 1, "the rest": 1}}, "ground_state": {"method": "r²SCAN+rVV10", "program": "our DFT code", "energy_above_hull_meV_per_atom": 18, "magnetic_order": "none"}, "notes_on_the_results": {"notes": ["Part of Bi 6p lies far down, among the s bands, which pull its lower mark down to −12.9 eV, and can pull its centre too, which comes out at −4.07 eV, so neither is given as a value.", "Part of Te 5p lies far down, among the s bands, which pull its lower mark down to −6.1 eV, so that isn't given as a value.", "The remaining notes are on the crystal's structure and ground state.", "Spin–orbit coupling narrows the gap in r²SCAN+rVV10 little, if at all. In our tests on such compounds of Pb, Bi or Po, that gap was typically 20 to 30% narrower than HSE06's, which may itself be too wide."]}, "run_times": {"this_property": ["Our DFT code, r²SCAN+rVV10 single point with density of states (14 atoms, 48 k-points, 448-point k-mesh for the density of states): 74 s on 16 vCPUs (AMD EPYC)."]}}